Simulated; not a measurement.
{"formula": "BaF2", "space_group": "Pnma", "property": "point defect", "of": {"defect": "interstitial Li"}, "method": {"name": "r²SCAN supercell at one k-point, searched from several starting structures in PBEsol, relaxed in VASP, given its energies by single points in our DFT code, corrected for its size, and set against HSE06's band edges", "program": "VASP 6.6.1 for the supercells' structures, with our DFT code for their energies, our DFT code for the band edges and the permittivity, and pydefect 0.10.1 for the correction", "known_error": "This sort of defect wasn't checked systematically, but donors' levels deeper than 0.1 eV were 0.4 eV from measured ones on average, and anion vacancies' 0.6 eV; formation energies were 0.5 eV off for Schottky and Frenkel pairs, nearly all in halides, and a like calculation of neutral oxygen vacancies was 0.8 eV off. All those tests but the oxygen vacancies' had VASP's energies for the supercells, and not our DFT code's. The cells weren't relaxed again in our DFT code, which would usually change the energies only slightly."}, "notes": ["Charges from +1 to −1 were calculated, in a supercell of 48 atoms whose images lie 10.4 Å apart. There, at one mean-value k-point, away from Γ, VASP relaxed nine defect structures with PBEsol, and then, with r²SCAN, the best at each charge that the defect held. A relaxation stops, often at its first step in the second functional, once it is predicted to gain under 4 meV more in the first or 8 meV in the second, and that gain is counted. One that runs out of steps may have up to 50 meV left. The size correction (after Kumagai and Oba) uses a static permittivity of 10.1 to 11.3 by axis.", "Only its likeliest places were calculated, so a lower one may have been missed. Only the nearest neighbours are listed, so longer bonds may be left out. HSE06 often makes so wide a gap too narrow, by a few tenths of an eV or, in the widest, by over 2 eV, so levels may lie further from one edge or both than is given, and one just inside the true gap may be missed. The edges' error also passes into the formation energies of charged states, and of those with a shallow or localised carrier.", "The remaining notes are on the crystal's structure and ground state.", "A real form can lie above another if it is made at high pressure or temperature. DFT can also misrank two forms, as r²SCAN puts rutile above anatase, and hcp Co above bcc.", "The gap of a halide in r²SCAN is typically 25 to 35% too narrow, by our tests."], "caution": "Some of these results are doubtful; see the notes after them.", "values": {"host_band_gap_eV": 9.12, "stable_charges": [1, 0], "further_charges_may_be_stable": true, "transition_levels": [{"charges": "+1/0", "above_valence_band_eV": null, "below_conduction_band_eV": null}], "formation_energy_with_fermi_level_at_valence_band_top_eV": {"+1": -6.04, "0": null, "-1": 11.12}, "formation_energy_with_fermi_level_in_mid_gap_eV": -1.48, "growth_for_these_energies": {"favours_the_defect": "most", "chemical_potentials_from_elements_at_0_K_eV": {"Li": -0.24}, "in_equilibrium_with": ["elemental Ba", "solid LiBaF₃ from the Materials Project"]}, "unpaired_electrons": {"+1": 0, "0": 1}}, "structure": {"cell": {"a": 6.692, "b": 4.042, "c": 7.929}, "sites": [["Ba", "4c", 0.2492, 0.25, 0.1161], ["F", "4c", 0.3578, 0.25, 0.4308], ["F", "4c", 0.4699, 0.25, 0.8305]], "relaxed_in": "r²SCAN", "starting_structure": "a calculated one from the Materials Project"}, "ground_state": {"method": "r²SCAN", "program": "our DFT code", "energy_above_hull_meV_per_atom": 20, "magnetic_order": "none"}, "notes_on_the_results": {"notes": ["Aligned by the mean electrostatic potential, HSE06's valence-band top lies 1.03 eV below r²SCAN's, and its conduction-band bottom 0.34 eV above r²SCAN's, whose gap is 7.75 eV with the supercell's settings. Unless it is said below, a deep level stays put while those edges move, so its depth changes by that edge's shift.", "The formation energies and levels are from single points in our DFT code with r²SCAN, at the same k-point, on the structures that VASP relaxed: the perfect cell's and the defect's at charges of +1, 0 and −1, and also as the trapped electron distorts it. The elements' energies are our DFT code's too, as the chemical potentials are. The structures, the spins, the orbitals that decide which states count and the relaxation that follows a capture are VASP's. So are r²SCAN's own gap and band edges above.", "It isn't known whether the defect can turn negative.", "At a charge of +1, it has 4 F at 1.76 to 1.92 Å. At a charge of 0 the defect has the localised electron. It is shared by two Ba, which close from 3.83 to 3.68 Å and hold 35% and 22% of its orbital.", "At a charge of −1 it or the atoms near it can rearrange, but the best such structure that was found misses being stable by 0.15 eV where it comes nearest: it has 4 F at 1.78 to 1.91 Å.", "From its element at 0 K, whatever else that would form, it costs 0.25 eV less.", "The following capture's numbers are only for information, and aren't settled, since the energy of one of its two charges isn't. At a charge of 0 the defect can capture a hole from the valence-band top, which frees 7.89 eV. The atoms then move, by 5.1 amu^½ Å in mass-weighted distance, and give 1.65 eV to phonons, so the emission peaks at 6.24 eV. Of that relaxation, 0.59 eV is the correction for the cell's size, mostly for the ions' polarisation beyond it. The motion and its forces are only those within the cell. By the forces that set off that motion, the phonons' mean energy is 29 meV, and so the Huang–Rhys factor is 57. That makes the band 0.51 eV wide at half its height in the cold, and 0.72 eV at 300 K. The two states' parabolas cross 5.9 eV up, which is the classical barrier to capture without light. Any error in HSE06's gap passes into these energies.", "At a charge of −1 at least one starting structure didn't settle, or rearranged the whole cell, and is left out.", "At a charge of 0 the electron is loosely trapped. In our tests such ones came out up to 1.1 eV deeper than in HSE06, so that charge's energy and levels aren't settled.", "These numbers aren't settled, and are only for information. With the Fermi level at the valence-band top, the formation energy came out at 1.85 eV at a charge of 0. A localised carrier's energy is from an orbital of the distorted cell without it, and moves with its band edge from r²SCAN to HSE06. Counted from the valence-band top, the runs put the level (+1/0) at 7.89 eV.", "F₂ is taken as no richer than at 1000 K and 1 bar, and all else is at 0 K. With the Fermi level less than 6.04 eV above the valence-band top its energy is below zero, so it would form until it had pushed the Fermi level back.", "The remaining notes are on the crystal's structure and ground state.", "The crystal lies 20 meV per atom above another structure of this formula, a measured one (COD 9009004) in space group Fm-3m."]}, "run_times": {"this_property": ["Our DFT code, r²SCAN single point (12 atoms, 54 k-points): 9 s on 4 vCPUs (AMD EPYC).", "Our DFT code, HSE06 single point (12 atoms, 45 k-points): 27 s on 16 vCPUs (AMD EPYC).", "Our DFT code, r²SCAN single point with band energies (12 atoms, 108 k-points, bands at 4 k-points): 12 s on 4 vCPUs (AMD EPYC).", "Our DFT code, r²SCAN DFPT Γ-point phonons, permittivity and Born charges with their ground state (12 atoms, 54 k-points, further k-points of its own for the field's response): 25 s on 16 vCPUs (AMD EPYC).", "pydefect, finite-size charge corrections, 17 runs: 2 to 4 s each on 4 vCPUs (AMD EPYC), summing to 55 s.", "Our DFT code, r²SCAN single point, 5 runs (1 k-point): from 11 s (49 atoms, charged cell) to 19 s (49 atoms, spin-polarised) on 4 vCPUs (Intel Xeon), summing to 71 s.", "Our DFT code, r²SCAN single point with band energies (12 atoms, 108 k-points, bands at 14 k-points): 15 s on 4 vCPUs (Intel Xeon).", "Its runs, timed or not, include those on the perfect crystal, and any on an element, but not those behind its hull of competing phases."]}}